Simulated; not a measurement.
{"formula": "AgInS2", "space_group": "I-42d", "property": "the gap and the moments in a hybrid functional", "method": {"name": "a hybrid functional, starting from the crystal as relaxed in r²SCAN", "program": "dft", "settings": {"hybrid": "PBE0"}, "run_in": "PBE0", "as_run": ["The DFT code calculated the crystal as relaxed in r²SCAN, with no atom moved, in PBE0, which has 25% exact exchange at every range, with the rest of exchange and correlation from PBE."], "in_general": "Bands and any moments are made self-consistent in the hybrid from the ground state's magnetic order, with atoms held and without spin–orbit coupling. The less a crystal screens, the more exact exchange it needs. In our tests against 125 nonmagnetic solids' measured gaps, HSE06 was mostly nearer where PBE0 gave under 5 eV, which averaged 0.5 too wide. PBE0 was nearer above. Beyond 6.5 eV both fell short. The DFT code gives the levels and the moments, and our own scripts find the band edges among them."}, "notes": ["The DFT code calculated the crystal as relaxed in r²SCAN, with no atom moved, in PBE0, which has 25% exact exchange at every range, with the rest of exchange and correlation from PBE."], "values": {"band_gap_by_PBE0_in_eV": 2.11}, "structure": {"cell": {"a": 5.897, "c": 11.328}, "sites": [["Ag", "4a", 0, 0, 0], ["In", "4b", 0, 0, 0.5], ["S", "8d", 0.2618, 0.25, 0.125]], "relaxed_in": "r²SCAN", "starting_structure": "a measured one from the Crystallography Open Database"}, "notes_on_the_results": {"notes": ["Band gap (PBE0): 2.11 eV, direct, at Γ. r²SCAN's own gap is 0.82 eV, and direct."]}, "run_times": {"this_calculation": ["PBE0 single point (8 atoms, 75 k-points): 31 s on 16 vCPUs (Intel Xeon).", "PBE0 single point with band energies (8 atoms, 75 k-points, bands at 2 k-points): 24 s on 16 vCPUs (AMD EPYC).", "Together these used 15 vCPU-minutes."]}}